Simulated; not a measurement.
{"material": "amorphous Hf₅₄Si₂₄La₁₁Ti₁₁ oxide", "nominal_atomic_percent": {"Hf": 18.34, "La": 3.74, "O": 66.04, "Si": 8.15, "Ti": 3.74}, "how_its_cells_were_made": "The learned potential PET-MAD-S 1.6 cooled 6 melts of about 100 atoms (starting temperature 4100 to 4400 K) at 89 to 98 K/ps, with its pressure corrected to DFT's, to 45% of their starting temperature, and then to 300 K in a few ps. VASP, in r²SCAN+rVV10 without spin, then relaxed each glass's atoms and volume at 0 K. Springs kept the hot anions from pairing. So fast a quench leaves more disorder than a real glass has, and the composition may really crystallise or unmix.", "cells": 6, "density": {"method": "The volume that VASP's r²SCAN+rVV10 gave after the learned potential's quench.", "known_error": "It was 4% from the measured density (root mean square) in 45 oxide glasses and dense films.", "g_per_cm3": 6.64}, "thermal_conductivity": {"method": "Calculated by the harmonic theory of Allen and Feldman, in r²SCAN+rVV10 without spin, by our plane-wave PAW DFT code. That relaxed each cell's atoms again at its volume, to 0.003 eV/Å, and found its force constants by perturbation theory, at 500 eV and Γ. They were interpolated to 4×4×4 wavevectors, with the long-ranged forces of the Born charges. A mode's diffusivity sums its couplings to the others by the heat flux, and we gave that sum's delta function a Gaussian's standard deviation of 1.2 meV, which is four spacings of the lower half of the modes. The modes have Bose–Einstein statistics, and the structure is frozen at every temperature. Anharmonicity, the long free paths of sound waves, any electrons' heat and a film's interfaces are left out.", "known_error": "It usually reads low, and it failed its check on films. For about 55 bulk oxide glasses at room temperature, it gave a median 0.8 of the measured value, and 0.65 to 1.1 for eight in ten. About a quarter of those were measured as diffusivities, which we multiplied by our own heat capacities. For 19 oxide and nitride films the median was 0.8 too, but that range was 0.5 to 1.6, and it predicted the changes between one laboratory's films no better than assuming none. In–Zn and In–Ga–Zn oxides read 0.45 to 0.75, and no oxide of Hf or Zr could be checked. Other temperatures are nearly unchecked, and the cold values can be much lower still, as Si₃N₄'s was at 100 K.", "numerical_tests": "In tests on three to fourteen oxide cells each, other k-points, a higher cutoff or HSE06 moved the value at 300 K by under 2%. Twice the atoms moved Al₂O₃'s by 2%, and SiO₂'s by −1 ± 8%. VASP's force constants, with our own sum, agreed within 3% in two cells.", "cautions": ["Some of these results are doubtful; see the notes after them."], "at_300_k_w_per_m_k": 0.668, "its_standard_error_over_the_cells": 0.01, "by_cell_at_300_k_w_per_m_k": {"1": 0.706, "2": 0.662, "3": 0.692, "4": 0.6, "5": 0.677, "6": 0.669}, "thermal_diffusivity_at_300_k_mm2_per_s": 0.294, "by_temperature_w_per_m_k": {"100 K": 0.34, "150 K": 0.46, "200 K": 0.551, "250 K": 0.618, "300 K": 0.668, "400 K": 0.732, "500 K": 0.769, "600 K": 0.792}, "notes_on_the_results": {"cautions": ["In cell 4, some interpolated modes away from Γ are imaginary, and are left out."]}}, "minimum_thermal_conductivity": {"method": "Cahill and Pohl's formula, for comparison, with the speeds of sound from Voigt's averages of VASP's r²SCAN+rVV10 elastic constants. For those a learned potential proposed how the ions follow a strain.", "known_error": "For about 75 oxides and nitrides, the value at 300 K was a median 1.0 times the measured one, and 0.7 to 1.6 for eight in ten. Such cells' Young's moduli average about a fifth under the measured ones, so the speeds are probably a tenth low.", "longitudinal_and_transverse_speeds_km_per_s": [4.7, 2.5], "at_300_k_w_per_m_k": 0.88, "at_high_temperature_w_per_m_k": 0.97}, "thermodynamics": {"method": "Our harmonic sums over the same r²SCAN+rVV10 modes of our DFT code, at constant volume.", "known_error": "They weren't checked against measurements. They leave out anharmonicity, expansion, the glass transition and the configurational entropy.", "heat_capacity_j_per_g_k": {"100 K": 0.143, "150 K": 0.213, "200 K": 0.268, "250 K": 0.31, "300 K": 0.342, "400 K": 0.386, "500 K": 0.412, "600 K": 0.429}, "vibrational_entropy_at_300_k_j_per_k_and_mole_of_atoms": 19.2, "zero_point_energy_mev_per_atom": 75.6}, "vibrations": {"method": "Our sums over the same harmonic r²SCAN+rVV10 modes and Allen–Feldman diffusivities of our DFT code, with the cells pooled. A participation ratio is 1 where all atoms share a mode's energy equally.", "known_error": "They weren't checked against measurements. In four cells of various glasses, VASP's wavenumbers agreed within about 5 cm⁻¹ (root mean square). So small a cell describes the lowest band poorly, and overstates a localised mode's participation ratio.", "columns": ["per cent of the modes", "their mean diffusivity in mm²/s", "per cent of the conductivity at 300 K", "their mean participation ratio at Γ", "per cent of the infrared intensity at Γ, by the Born charges of every cell"], "by_wavenumber_per_cm": {"0 to 100": [10.0, 0.507, 23.8, 0.21, 0.9], "100 to 200": [17.3, 0.32, 25.2, 0.31, 4.4], "200 to 300": [14.6, 0.236, 14.5, 0.36, 11.2], "300 to 400": [13.0, 0.249, 12.2, 0.34, 16.1], "400 to 500": [12.7, 0.253, 10.5, 0.31, 16.1], "500 to 600": [10.6, 0.242, 7.0, 0.29, 14.1], "600 to 700": [6.3, 0.276, 3.9, 0.23, 7.7], "700 to 800": [4.2, 0.159, 1.2, 0.13, 5.9], "800 to 900": [4.2, 0.136, 0.8, 0.09, 7.7], "900 to 1000": [3.9, 0.138, 0.6, 0.08, 9.1], "1000 to 1100": [2.6, 0.151, 0.3, 0.07, 6.2], "1100 to 1200": [0.3, 0.038, 0.0, 0.02, 0.5]}}, "dielectric_response": {"method": "Perturbation theory in r²SCAN+rVV10 by our DFT code, on a shifted 2×2×2 mesh, with the ions' part from the harmonic modes at Γ. One soft mode can dominate that part in a cell, so these are medians over every cell.", "known_error": "These weren't themselves checked against measurements. In 356 oxide cells both constants were a median 2% above those of a method in VASP, whose static constant erred by about 25% against measured oxides. That one was 1.6 to 1.8 times too high for five of nine films with much La or Zr, and only 0.4 to 0.6 of the four highest measured constants, those of Nb₂O₅, SrTa₂O₆, LaLuO₃ and a bismuth borate.", "electronic_dielectric_constant": 3.82, "static_dielectric_constant": 15.5, "mean_born_charges_e": {"Hf": 4.83, "La": 4.23, "O": -2.27, "Si": 3.56, "Ti": 4.43}}, "run_times": ["r²SCAN+rVV10 relaxation, perturbation theory with a field and Allen–Feldman sums in our DFT code, 6 runs (100 to 101 atoms): 646 to 874 s each on 16 vCPUs (AMD EPYC)."]}